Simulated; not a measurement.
{"formula": "InZr3N2", "space_group": "P6_3/mmc", "property": "surface energy and work function", "of": {"face": "(0 0 0 1)", "terminations": ["Zr, with N at 1.30 Å, Zr at 2.61 Å and N at 3.92 Å beneath it as cut", "In, with Zr at 2.49 Å beneath it as cut"]}, "method": {"name": "r²SCAN on a slab", "program": "dft", "known_error": "In our r²SCAN tests, work functions were 0.2 eV too low on average and up to 0.7 (37 faces of 16 crystals), and five elements' mean surface energies within 21% of measurement; compounds' are untested."}, "notes": ["The surface stress is rough: in our test on one face of a metal, it went from 0.8 to 1.9 N/m with the mesh and the thickness.", "The cut breaks 32.6 In–Zr (3.12 Å) bonds per nm², for the two new faces together.", "The slab's two sides differ, so its energy and stress are their means, and any pair of numbers is in the order of the terminations.", "The slab is bare and stoichiometric. A learned potential (PET-OMat) chose its cut and starting positions, from which r²SCAN relaxed it, with its middle held. A reconstruction may have been missed, and no other thickness was tried."], "structure": {"cell": {"a": 3.258, "c": 20.374}, "sites": [["In", "2b", 0, 0, 0.25], ["Zr", "2a", 0, 0, 0], ["Zr", "4f", "1/3", "2/3", 0.128], ["N", "4f", "1/3", "2/3", 0.5642]], "relaxed_in": "r²SCAN", "starting_structure": "a calculated one from the Open Quantum Materials Database", "slab": {"atoms": 12, "thickness_A": 20.4, "surface_cell": {"a": 3.26, "b": 3.26, "gamma": 120.0}}}, "values": {"mean_surface_energy_J_per_m2": 1.84, "work_function_eV": [4.46, 4.04], "mean_tensile_surface_stress_averaged_over_directions_N_per_m": 2.8, "outer_atoms_move_out_from_slab_middle_A": [{"Zr": 0.0}, {"In": 0.03}]}, "ground_state": {"method": "r²SCAN", "program": "dft", "energy_above_hull_meV_per_atom": 26, "magnetic_order": "none"}, "run_times": {"this_property": ["The learned potential PET-OMat, first guess at the structure, which DFT may not use (12 atoms): 11 s on 4 vCPUs (AMD EPYC).", "The learned potential PET-OMat, screening and relaxations of candidate slabs, 4 runs: from 29 s (at most 112 atoms, 1 face) to 2.4 min (at most 112 atoms, 13 faces) on 16 vCPUs, summing to 4.8 min.", "r²SCAN relaxation in a fixed cell (48 atoms, 24 k-points, cell with vacuum, 7 steps): 6 s on one H100 GPU.", "r²SCAN relaxation in a fixed cell (12 atoms, 144 k-points, cell with vacuum, 5 steps): 14 s on 16 vCPUs (AMD EPYC).", "r²SCAN single point, 5 runs: from 18 s (12 atoms, 1,156 k-points) to 3.4 min (48 atoms, 51 k-points, cell with vacuum) on 4 vCPUs, summing to 9.8 min.", "r²SCAN relaxation in a fixed cell (48 atoms, 24 k-points, cell with vacuum, 7 steps): 2.4 min on 16 vCPUs (AMD EPYC).", "r²SCAN single point (48 atoms, 51 k-points, cell with vacuum): 1.8 min on 16 vCPUs (AMD EPYC).", "Together these used 3.1 vCPU-hours and 6 s of an H100.", "These runs were for 3 cuts of its faces together."]}}